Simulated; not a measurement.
{"formula": "KAgGeF6", "space_group": "P312", "property": "relaxed structure and formation energy", "method": {"name": "r²SCAN", "program": "dft", "known_error": "On oxides and halides in our tests, it missed measured formation enthalpies by 0.07 eV per atom and volumes by 1% on average. Its competing phases and elements may have used any of our builds. Put on one zero, their energies agreed within 0.13 meV per atom in nine of ten, but about one magnetic run in fifty ended in another state."}, "notes": ["A learned potential took the relaxation's first steps, and DFT finished it. No distortion of lower symmetry was looked for, except any that an order of spins or orbitals brings, so the crystal may be unstable against one.", "The hull is built from a list of measured and predicted phases of these elements, in the same method. Most of those were relaxed by a learned potential and then loosely by DFT, which in a few left the potential's cell as it was.", "In our tests the cohesive energies of 22 transition metals missed by 0.4 eV per atom on average, and a compound carries its elements' errors in proportion.", "The formation energy is relative to bcc K, fcc Ag, diamond Ge and F₂ molecules.", "Our list of phases has no other structure of this formula, so none was compared.", "r²SCAN puts Cu's and Ag's filled d levels too high, so such a compound's gap is typically 1 to 2 eV too narrow, and can close."], "values": {"formation_energy_eV_per_atom": -2.504, "energy_above_hull_meV_per_atom": 23, "cohesive_energy_eV_per_atom": 3.93, "band_gap_eV": 3.41, "gap_is_direct": false, "least_direct_gap_eV": 3.42, "density_g_per_cm3": 3.68, "volume_Å3_per_atom": 16.71, "magnetic_order": "none", "dimensions_of_bonding": 3, "is_polar": false, "nearest_neighbours_Å": {"Ge–F": 1.81, "Ag–F": 2.44, "K–F": 2.68}, "neighbours": {"K": "6 F at 2.68 Å [KF₆ octahedron, angles 78 to 102°]", "Ag": "6 F at 2.44 Å", "Ge": "6 F at 1.81 Å [GeF₆ octahedron]", "F": "1 Ge at 1.81 Å, 1 Ag at 2.44 Å and 1 K at 2.68 Å"}, "shortest_distances_of_other_pairs_Å": {"Ag–Ge": 3.36}, "lowest_mixture_of_other_formulas": [{"formula": "Ag2GeF6", "space_group": "P2_1/c", "share_of_atoms": 0.5, "formation_energy_eV_per_atom": -2.054, "structure_is_from": "Alexandria"}, {"formula": "K2GeF6", "space_group": "P-3m1", "share_of_atoms": 0.5, "formation_energy_eV_per_atom": -3.001, "structure_is_from": "the Materials Project"}], "energy_above_that_mixture_meV_per_atom": 23}, "structure": {"cell": {"a": 5.827, "c": 5.113}, "sites": [["K", "1a", 0, 0, 0], ["Ag", "1d", "1/3", "2/3", 0.5], ["Ge", "1f", "2/3", "1/3", 0.5], ["F", "6l", 0.4124, 0.079, 0.7024]], "relaxed_in": "r²SCAN", "before_relaxation": {"source": "a calculated one from the Alexandria database", "space_group": "P312", "cell": {"a": 5.93, "c": 5.188}, "sites": [["K", "1a", 0, 0, 0], ["Ag", "1d", "1/3", "2/3", 0.5], ["Ge", "1f", "2/3", "1/3", 0.5], ["F", "6l", 0.4125, 0.0786, 0.7027]]}}, "notes_on_the_results": {"notes": ["Through its 6 F, Ag shares edges with 3 Ge. Through its 6 F, Ge shares edges with 3 Ag. That count leaves out K.", "The relaxed crystal is itself among the listed phases, one from Alexandria.", "No moments survive from a start with parallel spins.", "The band gap is indirect, from A to Γ. The least direct gap lies at Γ."]}, "run_times": {"relaxation_and_ground_state": ["The learned potential PET-MAD, first guess at the structure, which DFT may not use (9 atoms): 12 s on 4 vCPUs (AMD EPYC).", "r²SCAN single point, 2 runs (9 atoms): 10 s (80 k-points, spin-polarised) and 13 s (324 k-points) on 4 vCPUs (AMD EPYC).", "r²SCAN relaxation (9 atoms, 80 k-points, 6 steps): 13 s on 4 vCPUs (AMD EPYC).", "r²SCAN single point with band energies, 2 runs (9 atoms, 80 k-points): 7 s (bands at 6 k-points) and 14 s (bands at 67 k-points) on 4 vCPUs (AMD EPYC).", "Together these used 4.6 vCPU-minutes."]}}